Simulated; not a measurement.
{"formula": "Na3Pr(BO3)2", "space_group": "P2_1/c", "property": "refractive index and optical absorption", "method": {"name": "r²SCAN by independent particles, moved to HSE06's gap, without excitons, local fields, phonons or spin–orbit coupling", "program": "our DFT code", "known_error": "We have no test with 4f electrons held in the core, and in our tests on 54 other crystals with direct gaps over 1.2 eV, it missed the refractive index measured below the gap by 3% on average."}, "notes": ["The 4f electrons of Pr are held in the core, so every transition from or to them is missing, and the real crystal can absorb light below these onsets.", "The remaining notes are on the crystal's structure and ground state.", "Pr is calculated as trivalent, with its 4f electrons held in the core, so their moment and levels are left out. Its PAW file is pslibrary's, regenerated with an added f projector that was set by agreement with VASP.", "Pr's filled 4f level can really lie above the anions' bands, and narrow the gap greatly.", "The gap in r²SCAN is usually too narrow, unless a real 4f level lies inside it."], "values": {"refractive_index_at_long_wavelengths": 1.64, "electronic_permittivity": 2.7, "refractive_index_at_589_nm": 1.66, "refractive_index_at_589_nm_by_polarisation": {"at 61° from c": 1.65, "along b": 1.67, "at 29° from a": 1.67}, "birefringence_at_long_wavelengths": 0.022, "birefringence_at_589_nm": 0.023, "abbe_number": 54, "onset_of_direct_absorption_at_1_per_μm_eV": 6.31, "onset_above_band_gap_eV": 0.71, "onset_of_direct_absorption_at_10_per_μm_eV": 7.12, "direct_absorption_at_589_nm_per_μm": 0, "efficiency_of_an_ideal_solar_cell_0.5_μm_thick_by_direct_absorption_percent": 0.0}, "structure": {"cell": {"a": 6.667, "b": 8.786, "c": 12.099, "beta": 122.75}, "sites": [["Na", "4e", 0.0804, 0.1845, 0.1057], ["Na", "4e", 0.0799, 0.0617, 0.3889], ["Na", "4e", 0.3221, 0.7318, 0.842], ["Pr", "4e", 0.4854, 0.616, 0.6437], ["B", "4e", 0.0827, 0.1007, 0.8612], ["B", "4e", 0.3634, 0.5656, 0.1219], ["O", "4e", 0.1104, 0.6023, 0.6283], ["O", "4e", 0.1223, 0.2166, 0.798], ["O", "4e", 0.2448, 0.5206, 0.41], ["O", "4e", 0.2919, 0.083, 0.6146], ["O", "4e", 0.3082, 0.6497, 0.0133], ["O", "4e", 0.4881, 0.6348, 0.2456]], "relaxed_in": "r²SCAN", "starting_structure": "a measured one from the Crystallography Open Database"}, "ground_state": {"method": "r²SCAN", "program": "our DFT code", "energy_above_hull_meV_per_atom": 0, "magnetic_order_without_4f_moments": "none"}, "notes_on_the_results": {"notes": ["Every transition is moved up by 1.09 eV, which makes the least direct gap 5.60 eV, as in HSE06. That is also its band gap.", "The transition across r²SCAN's least direct gap, at Γ, is weak: its Kane energy 2|p|²/m is 0.02 eV, as a mean over polarisations. The first transition at that point whose mean Kane energy is 1 eV or more lies 0.72 eV higher.", "Direct absorption that is under 1 per μm, but can still matter in a thick piece, begins at the least direct gap of 5.60 eV.", "Some polarisation reaches 1 per μm at 6.17 eV, and at 6.53 eV all of them do, a spread of 0.36 eV. The first polarisation lies along b and the last at 58° from c, 90° apart.", "Up to 13 eV, the mean ε₂, smoothed by 0.1 eV, has peaks of 3.2 at 8.9 eV and 3.9 at 10.3 eV.", "The onsets share the error of HSE06's gap. In our tests on crystals other than halides to which it gave 4 to 6 eV, HSE06 missed 14 measured band gaps by 0.4 eV on average, nearly always too narrow, and 28 edges of absorption by as much, either way."]}, "run_times": {"this_property": ["Our DFT code, HSE06 single point with band energies (48 atoms, 12 k-points, bands at 6 k-points): 8.3 min on 16 vCPUs (AMD EPYC).", "Our DFT code, r²SCAN single point with independent-particle optics (48 atoms, 36 k-points, 18-point k-mesh for the optics, 313 bands, k·p interpolation between the k-points): 54 s on 16 vCPUs (AMD EPYC).", "Our DFT code, r²SCAN single point with independent-particle optics (48 atoms, 36 k-points, 1 k-point for the optics, 106 empty bands): 17 s on 16 vCPUs (AMD EPYC).", "Together these used 2.5 vCPU-hours."]}}